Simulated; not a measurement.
{"formula": "MgTaMoO6", "space_group": "P4_2nm", "property": "phonon spectrum", "method": {"name": "harmonic phonons by finite displacements in r²SCAN+U", "program": "Our DFT code for the forces and phonopy 4.13 for the interpolation, with our own scripts for the force constants and sums", "known_error": "In our tests of r²SCAN, 11 of 136 crystals with a measured structure had an imaginary mode, and in 7 crystals whose lowest mode was at 20i to 73i cm⁻¹, VASP's lay within 9 cm⁻¹ of it."}, "notes": ["The force constants are from frozen waves at 6 distinct wavevectors, on a superlattice that is at least 9 Å across.", "The LO–TO splitting is from Born charges and ε∞ found by perturbation theory in our DFT code with PBEsol+U, on the crystal as relaxed in PBEsol+U, with a U of 4.38 eV on Mo, so the longitudinal modes and the highest frequency are less sure than the rest.", "The zone's boundary is listed only where a wave doubles the cell.", "The dispersion's lines are in the reciprocal axes of the conventional cell, and run from Γ up to the wave that doubles the primitive cell. A point with * is interpolated, which is least sure for the lowest branches, and can make a real mode imaginary. At ζ = 0 the longitudinal modes have their shift for that direction. On a superlattice under 10 Å across, a low mode with * can be off by half or more, as one was in our test of HfVGe.", "A negative frequency is an imaginary one.", "The values leave out spin–orbit coupling.", "The remaining notes are on the crystal's structure and ground state.", "The gap in r²SCAN+U may be too narrow, but a U on Mo or W can also open a gap in a crystal that is really a metal.", "r²SCAN+U can choose the wrong magnetic order, or give one to a crystal that really has none.", "A U can give moments to a compound with one d electron that really has none, as it does the metal SrVO₃, and VO₂, whose ions really pair."], "caution": "The crystal's structure or ground state is in some doubt; see the notes after the results.", "values": {"has_imaginary_modes": null, "highest_frequency_cm-1": 866, "optical_frequencies_at_gamma_cm-1": [36, 36, 124, 140, 157, 157, 175, 175, 216, 225, 227, 233, 235, 235, 263, 263, 298, 298, 300, 308, 308, 334, 336, 347, 365, 365, 403, 404, 404, 431, 435, 438, 438, 445, 445, 460, 490, 490, 512, 537, 567, 567, 598, 619, 625, 625, 673, 695, 744, 844, 866], "frequencies_at_zone_boundary_cm-1": {"A": [-1, -1, 76, 76, 128, 131, 134, 134, 182, 182, 223, 223, 226, 227, 243, 243, 252, 254, 299, 299, 307, 310, 321, 325, 326, 354, 367, 376, 376, 394, 405, 405, 430, 430, 432, 443, 443, 443, 458, 458, 469, 488, 488, 492, 564, 564, 636, 636, 666, 690, 800, 807, 817, 832], "M": [21, 21, 71, 71, 99, 99, 143, 143, 162, 162, 236, 236, 253, 253, 254, 254, 258, 258, 308, 308, 317, 317, 325, 325, 334, 334, 342, 342, 359, 359, 411, 411, 429, 429, 439, 439, 444, 444, 459, 459, 484, 484, 492, 492, 564, 564, 636, 636, 678, 678, 803, 803, 826, 826], "Z": [30, 30, 62, 62, 113, 113, 114, 114, 164, 164, 209, 209, 215, 215, 225, 225, 245, 245, 295, 295, 307, 307, 314, 314, 348, 348, 363, 363, 414, 414, 420, 420, 430, 430, 444, 444, 451, 451, 484, 484, 511, 511, 568, 568, 608, 608, 625, 625, 669, 669, 750, 750, 862, 862], "X": [44, 44, 116, 116, 144, 144, 165, 165, 172, 172, 195, 195, 239, 239, 248, 248, 265, 265, 274, 274, 299, 299, 306, 306, 343, 343, 352, 352, 374, 374, 403, 403, 415, 415, 422, 422, 457, 457, 498, 498, 513, 513, 543, 543, 587, 587, 664, 664, 671, 671, 792, 792, 844, 844], "R": [54, 54, 114, 114, 142, 142, 168, 168, 180, 180, 198, 198, 225, 225, 237, 237, 258, 258, 275, 275, 287, 287, 325, 325, 336, 336, 366, 366, 383, 383, 393, 393, 410, 410, 438, 438, 452, 452, 505, 505, 511, 511, 537, 537, 586, 586, 660, 660, 674, 674, 795, 795, 840, 840]}, "dispersion_cm-1": {"(ζ, 0, 0)": {"ζ = 0": [0, 0, 0, 36, 54, 124, 140, 157, 171, 175, 192, 216, 225, 227, 233, 235, 261, 263, 296, 298, 300, 308, 308, 334, 336, 336, 347, 365, 386, 403, 404, 404, 431, 435, 438, 438, 445, 446, 460, 490, 512, 537, 546, 567, 598, 619, 620, 625, 673, 695, 744, 792, 844, 866], "ζ = 1/4*": [42, 63, 84, 87, 107, 120, 155, 164, 174, 174, 195, 208, 224, 224, 242, 245, 255, 270, 284, 296, 296, 305, 308, 315, 337, 343, 351, 353, 382, 390, 393, 419, 420, 424, 428, 435, 450, 451, 478, 492, 510, 529, 540, 549, 595, 598, 639, 644, 684, 686, 763, 801, 839, 859], "ζ = 1/2": [44, 44, 116, 116, 144, 144, 165, 165, 172, 172, 195, 195, 239, 239, 248, 248, 265, 265, 274, 274, 299, 299, 306, 306, 343, 343, 352, 352, 374, 374, 403, 403, 415, 415, 422, 422, 457, 457, 498, 498, 513, 513, 543, 543, 587, 587, 664, 664, 671, 671, 792, 792, 844, 844]}, "(ζ, ζ, 0)": {"ζ = 0": [0, 0, 0, 36, 54, 124, 140, 157, 171, 175, 192, 216, 225, 227, 233, 235, 261, 263, 296, 298, 300, 308, 308, 334, 336, 336, 347, 365, 386, 403, 404, 404, 431, 435, 438, 438, 445, 446, 460, 490, 512, 537, 546, 567, 598, 619, 620, 625, 673, 695, 744, 792, 844, 866], "ζ = 1/4*": [51, 53, 73, 82, 119, 140, 153, 157, 175, 177, 198, 219, 233, 234, 242, 251, 265, 276, 279, 284, 293, 305, 310, 314, 336, 343, 358, 362, 371, 382, 390, 403, 423, 430, 433, 435, 441, 463, 476, 488, 495, 509, 522, 564, 568, 591, 630, 643, 661, 692, 777, 814, 836, 855], "ζ = 1/2": [21, 21, 71, 71, 99, 99, 143, 143, 162, 162, 236, 236, 253, 253, 254, 254, 258, 258, 308, 308, 317, 317, 325, 325, 334, 334, 342, 342, 359, 359, 411, 411, 429, 429, 439, 439, 444, 444, 459, 459, 484, 484, 492, 492, 564, 564, 636, 636, 678, 678, 803, 803, 826, 826]}, "(0, 0, ζ)": {"ζ = 0": [0, 0, 0, 36, 36, 124, 140, 157, 157, 175, 175, 216, 227, 233, 235, 235, 248, 263, 263, 298, 298, 308, 308, 334, 336, 346, 365, 365, 403, 404, 404, 431, 435, 438, 438, 445, 445, 451, 490, 490, 508, 512, 567, 567, 598, 615, 625, 625, 662, 673, 744, 744, 854, 866], "ζ = 1/4*": [27, 27, 42, 42, 64, 128, 135, 135, 146, 190, 190, 191, 217, 235, 237, 237, 249, 249, 261, 306, 306, 309, 309, 322, 341, 349, 364, 364, 408, 408, 410, 428, 434, 434, 438, 448, 448, 449, 487, 487, 509, 512, 567, 567, 601, 613, 625, 625, 665, 672, 747, 747, 857, 865], "ζ = 1/2": [30, 30, 62, 62, 113, 113, 114, 114, 164, 164, 209, 209, 215, 215, 225, 225, 245, 245, 295, 295, 307, 307, 314, 314, 348, 348, 363, 363, 414, 414, 420, 420, 430, 430, 444, 444, 451, 451, 484, 484, 511, 511, 568, 568, 608, 608, 625, 625, 669, 669, 750, 750, 862, 862]}}, "density_of_states": {"bin_width_cm-1": 50, "percent_of_modes": [1, 5, 6, 8, 9, 10, 10, 8, 11, 8, 5, 4, 3, 4, 0, 2, 4, 1], "percent_imaginary": "<0.1"}, "mean_frequency_cm-1": null, "zero_point_energy_meV_per_atom": null, "vibrational_entropy_J_per_K_mol_atoms": null, "isochoric_heat_capacity_J_per_K_mol_atoms": null}, "structure": {"cell": {"a": 4.656, "c": 9.31}, "sites": [["Mg", "2a", 0, 0, 0], ["Ta", "2a", 0, 0, 0.3402], ["Mo", "2a", 0, 0, 0.6684], ["O", "4c", 0.1922, 0.1922, 0.4992], ["O", "4c", 0.2029, 0.2029, 0.8272], ["O", "4c", 0.2103, 0.2103, 0.1762]], "relaxed_in": "r²SCAN+U (U = 2.7 eV on Mo)", "starting_structure": "a calculated one from the Alexandria database"}, "ground_state": {"method": "r²SCAN+U", "program": "our DFT code", "energy_above_hull_meV_per_atom": 43, "magnetic_order": "ferromagnetic", "kind_of_order_is_decided_in_this_method": false}, "notes_on_the_results": {"notes": ["It isn't settled whether any mode is imaginary. The lowest calculated mode is 1i cm⁻¹ at A. That mode's stiffness is within the calculation's noise of zero. It has 73% of its kinetic energy on Ta and 20% on Mo, and moves the atoms mostly perpendicular to c. Ta moves furthest.", "The optical frequencies at Γ are without the shift of the longitudinal modes, which takes none above the highest.", "The sums over the modes don't count as values, since they need every mode to be real, which is in doubt. The sums over the zone give a mean frequency of 381 cm⁻¹, a zero-point energy of 70.9 meV per atom, and at 298 K an entropy of 17.9 and a heat capacity of 18.6 J/(K·mol of atoms). The lowest gap in the spectrum runs from 695 to 744 cm⁻¹.", "The forces are those of its calculated ferromagnetic order at 0 K.", "The remaining notes are on the crystal's structure and ground state.", "The magnetic order is undecided, since the lowest states are too close to rank with confidence.", "The gap depends on the order: in r²SCAN+U and on the same k-points, another state, with opposed spins and no net moment, has a gap that is 0.17 eV wider."]}, "run_times": {"this_property": ["Our DFT code, r²SCAN+U single point (18 atoms, 128 k-points, spin-polarised): 41 s on 4 vCPUs (AMD EPYC).", "Our DFT code, r²SCAN+U single point, 73 runs (spin-polarised): from 23 s (18 atoms, 128 k-points) to 76 s (36 atoms, 64 k-points) on 16 vCPUs (AMD EPYC), summing to 61 min.", "Our DFT code, PBEsol+U single point, 5 runs (18 atoms, spin-polarised): from 10 s (32 k-points, light settings) to 30 s (192 k-points) on 4 vCPUs (AMD EPYC), summing to 76 s.", "Our DFT code, PBEsol+U search for the lowest filling of the orbitals, 2 runs (18 atoms, 18 k-points, spin-polarised, light settings): 9 to 67 s each on 4 vCPUs (AMD EPYC).", "Our DFT code, PBEsol+U relaxation (18 atoms, 75 k-points, spin-polarised, 7 steps): 18 s on 4 vCPUs (AMD EPYC).", "Our DFT code, PBEsol+U single point with band energies (18 atoms, 192 k-points, bands at 60 k-points, spin-polarised): 18 s on 16 vCPUs (AMD EPYC).", "Our DFT code, PBEsol+U single point with band energies (18 atoms, 192 k-points, bands at 22 k-points, spin-polarised): 30 s on 4 vCPUs (AMD EPYC).", "Our DFT code, PBEsol+U DFPT permittivity and Born charges with their ground state (18 atoms, 64 k-points, further k-points of its own for the field's response, spin-polarised): 31 s on 16 vCPUs (AMD EPYC).", "phonopy, phonon spectrum and thermal properties from given force constants (18 atoms): 3 s on 4 vCPUs (AMD EPYC).", "phonopy, phonon density of states from given force constants (18 atoms): 2 s on 4 vCPUs (AMD EPYC).", "phonopy, phonon dispersion from given force constants (18 atoms): 2 s on 4 vCPUs (AMD EPYC).", "Together these used 17 vCPU-hours."]}}